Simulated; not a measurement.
{"formula": "Sc4NiPd2", "space_group": "R-3m", "property": "electric field gradients and quadrupole couplings", "method": {"name": "r²SCAN", "program": "our DFT code", "known_error": "In our tests on 74 crystals, 83 quadrupole couplings of various elements lay typically 10% from the measured ones, and within 25% four times in five, though small ones can be far off."}, "notes": ["The gradients are for atoms at rest. Vzz is the tensor's principal value of largest size. A coupling is the size of eQVzz/h, for the isotope's tabulated quadrupole moment Q (Stone, IAEA, INDC(NDS)-0833, 2021). A site's number counts its element's sites in the structure's order.", "The gradient at Pd is what is left of large parts that cancel. In our repeats of gradients over 0.3 × 10²¹ V/m² that passed our other checks, our DFT code's and VASP's sizes differed by over a quarter at 3 of 36 sites of Pd and 12 of 55 of Pt.", "The gradient at Ni is less sure than the known error says. In our repeats of gradients over 0.3 × 10²¹ V/m² that passed our other checks, our DFT code's and VASP's sizes differed by over a quarter at 17 of 48 sites of Ni and 12 of 44 of Ir, against 4% of all others."], "caution": "Some of these results are doubtful; see the notes after them.", "structure": {"cell": {"a": 4.558, "c": 22.362}, "sites": [["Sc", "6c", 0, 0, 0.1245], ["Sc", "6c", 0, 0, 0.3753], ["Ni", "3a", 0, 0, 0], ["Pd", "6c", 0, 0, 0.2524]], "relaxed_in": "r²SCAN", "starting_structure": "a calculated one from the Alexandria database"}, "values": {"sites": {"Sc1": {"Vzz_1e21_V_per_m2": -2.75, "asymmetry": 0.0, "Vzz_axis": "along c (along its bonds to Ni and Pd)", "isotope": "45Sc", "quadrupole_coupling_size_MHz": 14.6, "highest_NQR_line_MHz": 3.13}, "Sc2": {"Vzz_1e21_V_per_m2": 2.85, "asymmetry": 0.0, "Vzz_axis": "along c (towards a neighbouring Pd)", "isotope": "45Sc", "quadrupole_coupling_size_MHz": 15.2, "highest_NQR_line_MHz": 3.25}, "Ni": {"Vzz_1e21_V_per_m2": 0.49, "asymmetry": 0.0, "isotope": "61Ni", "quadrupole_coupling_size_MHz": 1.93, "highest_NQR_line_MHz": 0.963}, "Pd": {"Vzz_1e21_V_per_m2": -1.04, "asymmetry": 0.0, "isotope": "105Pd", "quadrupole_coupling_size_MHz": 16.5, "highest_NQR_line_MHz": 4.96}}}, "ground_state": {"method": "r²SCAN", "program": "our DFT code", "energy_above_hull_meV_per_atom": 69, "magnetic_order": "none"}, "notes_on_the_results": {"notes": ["At Ni and Pd, a coarser mesh of k-points may change the gradient by up to a quarter, or by 0.04 × 10²¹ V/m² where it is small."]}, "run_times": {"this_property": ["Our DFT code, r²SCAN single point with electric field gradients (7 atoms, 2,916 k-points): 7 s on 16 vCPUs (AMD EPYC).", "Our DFT code, r²SCAN single point with electric field gradients (7 atoms, 1,372 k-points): 33 s on 4 vCPUs (Intel Xeon).", "Together these used 4.1 vCPU-minutes."]}}